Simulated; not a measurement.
{"formula": "MnSb2N4H8S4", "space_group": "C2/c", "property": "a calculation that gave no result", "of": {"calculation": "magnetocrystalline anisotropy", "settings": {"functional": "r2SCAN", "self-consistent": false}}, "method": {"name": "magnetocrystalline anisotropy, for the crystal as relaxed in r²SCAN+rVV10", "program": "dft"}, "notes": ["The remaining notes are on the crystal's structure and ground state.", "Without a U, the gap in r²SCAN+rVV10 of a compound with moments on an open d shell can be several times too narrow.", "r²SCAN+rVV10 can choose the wrong magnetic order, or give one to a crystal that really has none."], "structure": {"cell": {"a": 19.521, "b": 4.354, "c": 11.715, "beta": 92.6}, "sites": [["Mn", "4a", 0, 0, 0], ["Sb", "8f", 0.1973, 0.1344, 0.1397], ["N", "8f", 0.0352, 0.3629, 0.3789], ["N", "8f", 0.0682, 0.3669, 0.9269], ["H", "8f", -0.009, 0.4367, 0.3377], ["H", "8f", 0.0658, 0.2674, 0.3195], ["H", "8f", 0.0975, 0.2732, 0.8653], ["H", "8f", 0.1008, 0.4482, 0.9906], ["S", "8f", 0.0947, 0.1707, 0.6538], ["S", "8f", 0.2055, 0.2512, 0.3458]], "relaxed_in": "r²SCAN+rVV10", "starting_structure": "a measured one from the Crystallography Open Database"}, "ground_state": {"method": "r²SCAN+rVV10", "program": "dft", "energy_above_hull_meV_per_atom": 109, "magnetic_order": "antiferromagnetic"}, "notes_on_the_results": {"notes": ["The anisotropy is not settled, since spin–orbit coupling cants the spins or mixes the levels too strongly for second variation to hold. Second variation gives K = 0.0051 MJ/m³, which isn't given as a value. Spin–orbit coupling is added to the collinear state by second variation. In r²SCAN the spin moments within atomic spheres are Mn ±4.22 μB. Without spin–orbit coupling, and on a rough k-mesh, the gap is about 1.1 eV. The finest k-mesh has 160 points, with 265 empty bands and a smearing of 0.05 eV."]}, "run_times": {"this_calculation": ["r²SCAN single point with force-theorem magnetic anisotropy, 2 runs (38 atoms, 20 k-points, spin-polarised): 3.8 min and 6.8 min (160-point k-mesh for the non-self-consistent bands) on 16 vCPUs (AMD EPYC).", "pymatgen, Ewald sums of magnetic dipoles: 1 s on 4 vCPUs (AMD EPYC).", "Together these used 2.8 vCPU-hours."]}}